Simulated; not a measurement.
{"formula": "Sc5Ni4Ir", "space_group": "P4/mmm", "property": "orbital make-up of the electronic states", "method": {"name": "r²SCAN, with Löwdin's projections of the states", "program": "our DFT code", "known_error": "In our tests on 61 crystals, our DFT code and VASP agreed within 0.05 eV on a centre and 1 point on a share nine times in ten, but another choice of orbitals often changes a share by 10 to 60% of itself, and typically moves a centre by 0.1 eV, or by 0.3 for an early metal's d and 0.7 for a metal's p."}, "notes": ["Our DFT code projects the states on free atoms' orbitals, made orthogonal by Löwdin's method, and our own script averages over energy, so counts and shares are approximate.", "A shell's centre is the mean energy of the middle 80% of its filled states, over all its element's atoms, and its marks are the means around their 10% and 90% points. Its count includes its share of the bonds, so a formally empty shell has one too.", "Energies are from the Fermi level, and states are counted down to −12 eV, or −17 for Sc 3d. A shell may have gaps between its marks, so its centre is a mean and needn't be a level. Weight in a distant band can pull a mark far out, and the centre too.", "Densities of states are of both spins, and are converged to about 5%, except beside narrow peaks and in dips. Those at the Fermi level are averaged over about 0.1 eV, so beside a steep edge they take in its tail.", "The rest of the states lies in shells that aren't named, such as most elements' outer s, or in no orbital, as between the atoms. Most metals' empty p shells aren't projected on, so their neighbours' counts and shares take in part of that weight.", "The d shell of Sc is wide enough to take in part of the neighbours' states, so its weight in the filled states and at the Fermi level can be too high.", "These states are calculated without spin–orbit coupling, which would split Ir 5d."], "structure": {"cell": {"a": 3.152, "c": 15.897}, "sites": [["Sc", "1a", 0, 0, 0], ["Sc", "2g", 0, 0, 0.198], ["Sc", "2g", 0, 0, 0.3964], ["Ni", "2h", 0.5, 0.5, 0.099], ["Ni", "2h", 0.5, 0.5, 0.2967], ["Ir", "1d", 0.5, 0.5, 0.5]], "relaxed_in": "r²SCAN", "starting_structure": "a calculated one from the Alexandria database"}, "values": {"filled_shells": {"Sc 3d": {"electrons_per_atom": 1.9, "centre_eV": -2.36, "lower_mark_eV": -4.1, "upper_mark_eV": -0.5}, "Ni 3d": {"electrons_per_atom": 8.9, "centre_eV": -2.1, "lower_mark_eV": -2.9, "upper_mark_eV": -1.2}, "Ir 5d": {"electrons_per_atom": 8.1, "centre_eV": -3.14, "lower_mark_eV": -4.4, "upper_mark_eV": -1.8}}, "states_at_the_fermi_level_per_eV_per_atom": 0.57, "mean_states_per_eV_per_atom_in_ranges_from_the_fermi_level": {"−1.5 to 0 eV": 0.58, "−0.3 to 0 eV": 0.57, "0 to 0.3 eV": 0.58, "0 to 1.5 eV": 0.88}, "shares_at_the_fermi_level_percent": {"Sc 3d": 39, "Ni 3d": 31, "Ir 5d": 4, "the rest": 26}, "states_at_the_fermi_level_per_eV_per_atom_of_its_element": {"Sc 3d": 0.45, "Ni 3d": 0.43, "Ir 5d": 0.22}}, "ground_state": {"method": "r²SCAN", "program": "our DFT code", "energy_above_hull_meV_per_atom": 11, "magnetic_order": "none"}, "notes_on_the_results": {"notes": ["Within 1.5 eV of the Fermi level the density of states, per eV and atom and averaged over about 0.1 eV, is highest (1.68) at +1.25 eV. It stays above half of that from +0.88 to +1.38 eV. Within 1.5 eV of the Fermi level it is lowest (0.36) at −0.80 eV."]}, "run_times": {"this_property": ["Our DFT code, r²SCAN single point with density of states (10 atoms, 363 k-points, 2,205-point k-mesh for the density of states): 18 s on 16 vCPUs (AMD EPYC)."]}}